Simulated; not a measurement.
{"formula": "CsCaAsS4", "space_group": "P2_1/m", "property": "effective masses", "method": {"name": "r²SCAN+rVV10 without spin–orbit coupling or phonons, as the bare bands' conductivity masses, averaged over each edge's carriers at 300 K", "program": "The DFT code and BoltzTraP2 26.3.1", "known_error": "In our tests against HSE06 with spin–orbit coupling, r²SCAN's mean masses were 8% off for the electrons of 12 semiconductors and 13% off for the holes of nine, which were mostly too light."}, "notes": ["A carrier's mass is the harmonic mean over directions.", "The distance to the next band is the least at one k-point, among the states within 0.1 eV of the edge.", "Values are capped at 50 mₑ. A heavier mass is only rough, and the interpolation's noise can make it far too light.", "Coordinates of k are in the reciprocal axes of the conventional cell.", "The remaining notes are on the crystal's structure and ground state.", "The gap in r²SCAN+rVV10 is typically 20 to 30% too narrow, by our tests."], "structure": {"cell": {"a": 6.524, "b": 6.801, "c": 9.292, "beta": 108.73}, "sites": [["Cs", "2e", 0.232, 0.25, 0.4354], ["Ca", "2e", 0.2672, 0.25, 0.9523], ["As", "2e", 0.7059, 0.25, 0.8298], ["S", "2e", 0.8992, 0.25, 0.6797], ["S", "2e", 0.9107, 0.25, 0.0641], ["S", "4f", 0.5093, 0.4979, 0.2075]], "relaxed_in": "r²SCAN+rVV10", "starting_structure": "a calculated one from the Alexandria database"}, "values": {"electron_mass_mₑ": 0.96, "electron_masses_by_direction_mₑ": {"along b": 0.48, "along [101]": 1.4, "at 20° from [10−1]": 3.0}, "electron_density_of_states_mass_mₑ": 1.1, "effective_density_of_conduction_states_at_300_K_per_cm3": 2.9e+19, "conduction_bottom_at": "zone-boundary point k = (0.5, 0, 0)", "distance_to_the_next_conduction_band_eV": 0.16, "hole_mass_mₑ": 1.9, "hole_masses_by_direction_mₑ": {"along b": 0.66, "along a": 10, "normal to the ab plane": "over 50"}, "hole_density_of_states_mass_mₑ": 4.8, "effective_density_of_valence_states_at_300_K_per_cm3": 2.6e+20, "valence_top_at": "Γ", "distance_to_the_next_valence_band_eV": 0.02}, "ground_state": {"method": "r²SCAN+rVV10", "program": "dft", "energy_above_hull_meV_per_atom": 0, "magnetic_order": "none"}, "notes_on_the_results": {"notes": ["Holes, whose edge lies at Γ: 0.66 mₑ along b, 10.0 along a and 93 normal to the ab plane, with a harmonic mean of 1.85. Their density-of-states mass, with all bands and valleys, is 4.79 mₑ. At the edge's own wavevector, the next band lies 0.19 eV lower. Among the states within 0.1 eV of the edge, that vertical distance falls to about 0.02 eV."]}, "run_times": {"this_property": ["r²SCAN+rVV10 single point with band energies, 5 runs (14 atoms, 24 k-points): from 6 s (bands at 48 k-points) to 15 s (bands at 320 k-points) on 16 vCPUs (AMD EPYC), summing to 53 s.", "BoltzTraP2, band interpolation and Boltzmann transport (14 atoms, 7 bands, 479 irreducible k-points): 6 s on 4 vCPUs (Intel Xeon).", "Together these used 15 vCPU-minutes."]}}